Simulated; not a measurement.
{"formula": "KMnOsO6", "space_group": "P312", "property": "Mössbauer parameters", "of": {"nucleus": "189Os"}, "method": {"name": "r²SCAN", "program": "dft", "known_error": "These runs use the DFT code's usual PAW data, as the ground state did."}, "notes": ["The parameters are for atoms at rest. Velocities are for the γ ray of 36.2 keV. The coupling is eQVzz, for the ground level's tabulated quadrupole moment Q of +860 mb (Stone, IAEA, INDC(NDS)-0833, 2021).", "The hyperfine field rests on the calculated magnetic order, leaves out its orbital and dipolar parts, which can be as large, and isn't given as a value. It has hardly been tested at this nucleus, and may be several times off.", "The isomer shift is against a source of ¹⁸⁹Ir, from the density at the nucleus by a straight line that is fitted to the measured shifts of 5 sites. So few sites, none of them in an alloy, make the known error itself unsure, and three of them are complex ions, which we calculated in salts of our own choice. We haven't compared this nucleus's calculated couplings with measured ones.", "Spin–orbit coupling is left out, which can move the gradients at and beside Os. In our tests it moved some heavy elements' by next to nothing, and Bi's in Bi₂Se₃ by over half.", "The gradients are those of the magnetic state, whose order, uneven filling of the orbitals or slight distortion can give a site a gradient or an asymmetry that the structure's symmetry forbids.", "The gradient at Os depends on how its open d shell is filled, which spin–orbit coupling, left out here, can change. In our tests on four salts of Fe with nearly degenerate d orbitals, the splittings were mostly 1.6 to 3 times too large.", "The remaining notes are on the crystal's structure and ground state.", "With spin–orbit coupling a gap in r²SCAN is usually too narrow, so it needn't be nearer the real one than the gap without.", "The magnetic orders were compared without spin–orbit coupling, which is strong on Os, and can change which is lowest.", "r²SCAN can choose the wrong magnetic order, or give one to a crystal that really has none."], "caution": "The crystal's structure or ground state is in some doubt; see the notes after the results.", "values": {"sites": {"Os": {"isomer_shift_mm_per_s": -1.78, "quadrupole_coupling_mm_per_s": -20.66, "Vzz_1e21_V_per_m2": -29.0, "asymmetry": 0.26, "Vzz_axis": "along c", "contact_hyperfine_field_T": null}}}, "structure": {"cell": {"a": 5.065, "c": 5.887}, "sites": [["K", "1a", 0, 0, 0], ["Mn", "1d", "1/3", "2/3", 0.5], ["Os", "1f", "2/3", "1/3", 0.5], ["O", "6l", 0.3954, 0, 0.6794]], "relaxed_in": "r²SCAN", "starting_structure": "a calculated one from the Alexandria database"}, "ground_state": {"method": "r²SCAN", "program": "dft", "energy_above_hull_meV_per_atom": 70, "magnetic_order": "antiferromagnetic"}, "notes_on_the_results": {"notes": ["At Os the calculation gives a contact hyperfine field of size 24.2 T.", "By Löwdin's projections in the DFT code, Os's d orbitals hold 5.48 electrons, and dxy + dx²−y² − (dxz + dyz)/2 − dz² is −0.25, with z along the axis of Vzz. These counts move charge from anions to cations, so they compare only between sites with like neighbours, and to about 0.03 electron. A positive imbalance makes Vzz more positive, but uneven p orbitals, which aren't counted, often outweigh it.", "The remaining notes are on the crystal's structure and ground state.", "In its magnetic order, a distortion shifts atoms by up to 0.06 Å, which is averaged out in the structure that is given.", "The ground state's band edges weren't searched for again with spin–orbit coupling, so its gap with that may be too wide.", "Without a U, the gap in r²SCAN of a compound with moments on an open d shell can be several times too narrow."]}, "run_times": {"this_property": ["r²SCAN single point with electric field gradients (36 atoms, 128 k-points, spin-polarised): 64 s on 16 vCPUs (Intel Xeon).", "r²SCAN single point (36 atoms, 128 k-points, spin-polarised): 3.6 min on 16 vCPUs (Intel Xeon).", "Together these used 75 vCPU-minutes."]}}